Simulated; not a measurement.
{"formula": "Rb2IBr3", "space_group": "P4_2/nmc", "property": "effective masses", "method": {"name": "r²SCAN+rVV10 without spin–orbit coupling or phonons, as the bare bands' conductivity masses, averaged over each edge's carriers at 300 K", "program": "The DFT code and BoltzTraP2 26.3.1", "known_error": "In our tests against HSE06 with spin–orbit coupling, r²SCAN's mean masses were 8% off for the electrons of 12 semiconductors and 13% off for the holes of nine, which were mostly too light."}, "notes": ["A carrier's mass is the harmonic mean over directions.", "The distance to the next band is the least at one k-point, among the states within 0.1 eV of the edge.", "Spin–orbit coupling on its heavy atoms can change the masses markedly.", "Spin–orbit coupling splits a degenerate valence top, and can make the holes' density-of-states mass lighter.", "Values are capped at 50 mₑ. A heavier mass is only rough, and the interpolation's noise can make it far too light.", "The remaining notes are on the crystal's structure and ground state.", "The gap of a halide in r²SCAN+rVV10 is typically 25 to 35% too narrow, by our tests."], "structure": {"origin_choice": 2, "cell": {"a": 6.359, "c": 12.376}, "sites": [["Rb", "4d", 0.25, 0.25, 0.1181], ["I", "2a", 0.75, 0.25, 0.75], ["Br", "2b", 0.75, 0.25, 0.25], ["Br", "4c", 0.75, 0.25, 0.5259]], "relaxed_in": "r²SCAN+rVV10", "starting_structure": "a calculated one from the Alexandria database"}, "values": {"electron_mass_mₑ": 0.51, "electron_masses_by_direction_mₑ": {"in the ab plane": 41, "along c": 0.17}, "electron_density_of_states_mass_mₑ": 5.0, "effective_density_of_conduction_states_at_300_K_per_cm3": 2.8e+20, "conduction_bottom_at": "Z", "distance_to_the_next_conduction_band_eV": 0.0, "hole_mass_mₑ": 0.39, "hole_masses_by_direction_mₑ": {"in the ab plane": "over 50", "along c": 0.13}, "hole_density_of_states_mass_mₑ": 7.5, "effective_density_of_valence_states_at_300_K_per_cm3": 5.1e+20, "valence_top_at": "A", "distance_to_the_next_valence_band_eV": 0.0}, "ground_state": {"method": "r²SCAN+rVV10", "program": "dft", "energy_above_hull_meV_per_atom": 90, "magnetic_order": "none"}, "notes_on_the_results": {"notes": ["Two bands meet at the conduction bottom, to within 5 meV.", "Holes, whose edge lies at A: 140 mₑ in the ab plane and 0.13 along c, with a harmonic mean of 0.39. Their density-of-states mass, with all bands and valleys, is 7.47 mₑ. Two bands meet at the edge, to within 5 meV."]}, "run_times": {"this_property": ["r²SCAN+rVV10 single point with band energies, 2 runs (12 atoms, 18 k-points): 13 s (bands at 2 k-points) and 20 s (bands at 18 k-points) on 4 vCPUs (Intel Xeon).", "r²SCAN+rVV10 single point with band energies, 5 runs (12 atoms, 18 k-points): from 14 s (bands at 99 k-points) to 47 s (bands at 248 k-points) on 16 vCPUs (Intel Xeon), summing to 2.3 min.", "BoltzTraP2, band interpolation and Boltzmann transport (12 atoms, 6 bands, 588 irreducible k-points): 7 s on 4 vCPUs (AMD EPYC).", "Together these used 40 vCPU-minutes."]}}